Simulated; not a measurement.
{"formula": "Bi2CoGaO6", "space_group": "Cm", "property": "refractive index and optical absorption", "method": {"name": "r²SCAN+U by independent particles, moved to HSE06's gap, without excitons, local fields, phonons or spin–orbit coupling", "program": "dft", "known_error": "We have no test on magnets, and in our tests on 54 other crystals with direct gaps over 1.2 eV, it missed the refractive index measured below the gap by 3% on average."}, "notes": ["In a magnet one shift for all transitions is crude, and those within an ion's own shell, which colour many such crystals, are missing. If p, d or f levels of Bi form a band edge, spin–orbit coupling mixes them, which can brighten a weak or forbidden transition, though not one that parity forbids, and can shrink the spread between polarisations.", "Spin–orbit coupling, which is left out, narrows the band gap by an estimated 0.13 eV, and may move the onsets by as much.", "The onsets share the error of HSE06's gap. In our tests on 44 magnetic insulators of 3d metals, HSE06 missed the measured gap, mostly an edge of absorption, by 0.7 eV on average, and was usually too wide.", "The remaining notes are on the crystal's structure and ground state.", "In our tests on oxides, the gap in r²SCAN with a U missed measured ones by 0.5 eV on average, and was about as often too wide as too narrow.", "With spin–orbit coupling a gap in r²SCAN+U is usually too narrow, so it needn't be nearer the real one than the gap without.", "r²SCAN+U can choose the wrong magnetic order, or give one to a crystal that really has none.", "With a U, an order of the d orbitals can distort a crystal far more than it really does."], "caution": "The crystal's structure or ground state is in some doubt; see the notes after the results.", "structure": {"cell": {"a": 7.486, "b": 7.397, "c": 5.933, "beta": 126.72}, "sites": [["Bi", "4b", 0, 0.244, 0], ["Co", "2a", 0.4493, 0, 0.4356], ["Ga", "2a", 0.9373, 0, 0.4269], ["O", "2a", 0.1055, 0, 0.8086], ["O", "2a", 0.1219, 0, 0.2906], ["O", "2a", 0.6218, 0, 0.2796], ["O", "2a", 0.6272, 0, 0.8024], ["O", "4b", 0.3687, 0.2517, 0.2805]], "relaxed_in": "r²SCAN+U (U = 2.3 eV on Co)", "starting_structure": "a calculated one from the Alexandria database"}, "values": {"refractive_index_at_long_wavelengths": 2.29, "electronic_permittivity": 5.25, "refractive_index_at_589_nm": 2.4, "refractive_index_at_589_nm_by_polarisation": {"perpendicular to the bc plane": 2.35, "along b": 2.4, "along c": 2.46}, "birefringence_at_long_wavelengths": 0.078, "birefringence_at_589_nm": 0.106, "abbe_number": null, "onset_of_direct_absorption_at_1_per_μm_eV": 2.99, "onset_above_band_gap_eV": 0.26, "onset_of_direct_absorption_at_10_per_μm_eV": 3.35, "direct_absorption_at_589_nm_per_μm": 0, "efficiency_of_an_ideal_solar_cell_0.5_μm_thick_by_direct_absorption_percent": 5.0}, "ground_state": {"method": "r²SCAN+U", "program": "dft", "energy_above_hull_meV_per_atom": 46, "magnetic_order": "antiferromagnetic"}, "notes_on_the_results": {"notes": ["Every transition is moved up by 0.90 eV, which makes the least direct gap 2.73 eV, as in HSE06. That is also its band gap.", "The transition across r²SCAN+U's least direct gap is weak: its Kane energy 2|p|²/m is 0.10 eV, as a mean over polarisations. The first transition at that point whose mean Kane energy is 1 eV or more lies 1.54 eV higher.", "Some polarisation reaches 1 per μm at 2.90 eV, and at 3.08 eV all of them do, a spread of 0.17 eV. The first polarisation lies along b and the last along a, 90° apart.", "Up to 10 eV, the mean ε₂, smoothed by 0.1 eV, has peaks of 2.5 at 3.6 eV, 6.1 at 5.8 eV, 7.2 at 7.0 eV and 8.0 at 7.9 eV.", "The mean index rises by 0.1043 from 656 to 486 nm, for an Abbe number of 13.5, which doesn't count, since the crystal absorbs at or near those wavelengths.", "Sunlight (AM1.5G) offers 3.7 mA/cm² above the band gap of 2.73 eV, of which a film 500 nm thick on a mirror, with no reflection at its front, absorbs 2.3. With only the radiative loss of a perfect absorber with that gap, a film's efficiency would be 5.0%.", "The remaining notes are on the crystal's structure and ground state.", "The crystal's relaxation began in space group R3 with 10 atoms in the primitive cell, and didn't keep that symmetry."]}, "run_times": {"this_property": ["HSE06 single point with band energies (20 atoms, 32 k-points, bands at 4 k-points, spin-polarised): 1.7 min on 16 vCPUs (Intel Xeon).", "r²SCAN+U single point with independent-particle optics (20 atoms, 144 k-points, 36-point k-mesh for the optics, 164 bands, k·p interpolation between the k-points, spin-polarised): 1.8 min on 16 vCPUs (AMD EPYC).", "r²SCAN+U single point with independent-particle optics (20 atoms, 144 k-points, 1 k-point for the optics, 39 empty bands, spin-polarised): 3.0 min on 16 vCPUs (Intel Xeon).", "Together these used 1.7 vCPU-hours."]}}